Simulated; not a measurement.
{"material": "P4₂/mnm MgF₂(110) on Fm-3m Au(100)", "what": "A dielectric film's permittivity, and the inverse capacitance of its ideal interface, calculated in r²SCAN+rVV10", "check_against_measurements": "The interface capacitance from this method failed its check against measurements, so it is only an ideal, abrupt interface's and shouldn't be taken for a real device's. On six measured capacitors it did worse than guessing, being about 60 m²/F too low for two of amorphous Al₂O₃, for which sapphire stood in, and from 7 too low to 9 too high for the others. The permittivities were far better than guessing, but also missed the bars that were set beforehand: the static one through a few crystals with soft modes, and the electronic one narrowly.", "cell": {"method": "Both lattices are from r²SCAN+rVV10 in VASP, and the electrode is strained to fit the film. This is the pair's smallest fit, whose faces needn't be those that would grow. The learned potential PET-MAD, with D3's dispersion, relaxed 32 placings and chose the endings and how the two lie. r²SCAN+rVV10 in our DFT code then relaxed the stack to 0.01 eV/Å, within any symmetry that it nearly had, and with the electrode's last 3 Å held where that potential left it. The DFT runs have no spin. It wasn't searched for unstable modes, and nothing tests whether the two would react.", "film": {"bulk_lattice_lengths_A": [4.586, 4.586, 3.027], "atoms": 126, "thickness_between_outer_atoms_A": 22.1, "plane_at_the_interface_before_relaxing": "3 F"}, "electrode": {"bulk_lattice_lengths_A": [4.112, 4.112, 4.112], "atoms": 35, "thickness_between_outer_atoms_A": 8.2, "plane_at_the_interface_before_relaxing": "7 Au", "strain_in_the_plane": "+4.1% and −4.4%"}, "shortest_distance_across": "2.44 Å, from the electrode's Au to the film's F"}, "definitions": "The permittivity is along the film's normal. For a film of thickness t, 1/C per area is t/(ε ε₀) plus this one interface's inverse capacitance, and a capacitor's other interface adds its own. t counts from where the film would begin if all its atoms had the density of its middle, and each Å by which that plane is moved into the film adds 11.29/ε m²/F. A negative value only means that the film acts thinner than t. The added oxide thickness is the same quantity in Å of SiO₂. The electrode's imperfect screening is included. A small part of that, the Fermi level's rise within its bands, was worked out from its levels outside the program. Here t counts from 1.83 Å above the electrode's highest atom. Our DFT code's own output counts t from the input's dielectric_boundary, midway between the two sides, and lacks that small part, so it prints another value.", "with_relaxed_ions": {"method": "r²SCAN+rVV10, on 9×2 k-points with 0.15 eV of Gaussian smearing. A charged sheet over the film draws in 3×10¹² electrons per cm², and the values come from a straight line through the potential's change in the film. The ions relax in its field, at 0 K, with the film free along its normal and in shear but clamped in its plane. In a first attempt the gate moved an atom by 0.80 Å, so the stack was relaxed more tightly beforehand. That moved atoms up to 0.01 Å from the structure below, and for these values t counts from 1.83 Å above the highest atom under the film.", "program": "Our DFT code (PAW, 500 eV)", "known_error": "The permittivity was a median of 4% from measurements at room temperature, on 39 crystals, but four of the five measured above 30 came out 18 to 110% too high. The inverse capacitance failed its check, and in trials on about 40 stacks a thicker film, a tighter relaxation or an electrode's finer k-mesh moved it by up to 0.8 m²/F, but for one that then fell into another structure.", "errors_from_the_lines_bend_and_any_leak_alone": {"permittivity": 0.04, "inverse_capacitance_m2_per_F": 0.2}, "static_permittivity": 5.39, "inverse_interface_capacitance_m2_per_F": 0.6, "added_oxide_thickness_A": 0.2}, "with_frozen_ions": {"method": "r²SCAN+rVV10, on 9×2 k-points with 0.15 eV of Gaussian smearing. A charged sheet over the film draws in 3×10¹² electrons per cm², and the values come from a straight line through the potential's change in the film. The ions are frozen.", "program": "Our DFT code (PAW, 500 eV)", "known_error": "The permittivity was 5% too high on average, against 36 measured crystals. This inverse capacitance wasn't compared with measurements. A k-mesh twice as fine moved it by up to 0.3 m²/F on ten electrodes. VASP repeated it within 0.5 on five of the six stacks that had a value in both codes.", "errors_from_the_lines_bend_and_any_leak_alone": {"permittivity": 0.0005, "inverse_capacitance_m2_per_F": 0.02}, "electronic_permittivity": 1.96, "inverse_interface_capacitance_m2_per_F": 3.7, "added_oxide_thickness_A": 1.3}, "bulk_crystal": {"method": "The dielectric response of the film's bulk crystal in r²SCAN+rVV10, along the film's normal, at 0 K and in a fixed cell", "program": "our DFT code", "known_error": "Against measurements, the electronic value was 5% too high on average (41 crystals). The static one was a median of 5% off (43), but up to 60% too high where a mode is soft, and over three times too high in rutile.", "pressure_at_this_lattice_GPa": 1.2, "static_permittivity": 5.29, "electronic_permittivity": 1.96}, "structure": {"about": "As relaxed above. The first 126 atoms are the film's.", "cell_in_the_plane_A": [[3.027, 0.0], [0.0, 19.458]], "symbols": "F Mg Mg F F F F Mg Mg F F F F Mg Mg F F F F Mg Mg F F F F Mg Mg F F F F Mg Mg F F F F Mg Mg F F F F Mg Mg F F F F Mg Mg F F F F Mg Mg F F F F Mg Mg F F F F Mg Mg F F F F Mg Mg F F F F Mg Mg F F F F Mg Mg F F F F Mg Mg F F F F Mg Mg F F F F Mg Mg F F F F Mg Mg F F F F Mg Mg F F F F Mg Mg F F F Au Au Au Au Au Au Au Au Au Au Au Au Au Au Au Au Au Au Au Au Au Au Au Au Au Au Au Au Au Au Au Au Au Au Au", "positions_A": "3.03 3.25 38.58; 0.01 0.01 37.15; 1.52 3.25 37.44; 1.52 5.27 37.36; 1.52 1.23 37.36; 3.03 3.25 36.02; 3.03 0.01 35.24; 0.01 3.25 34.06; 1.52 0.01 33.94; 1.52 1.96 34.01; 1.52 4.54 34.01; 0.01 0.01 32.68; 0.01 3.25 32.06; 0.01 0.01 30.71; 1.52 3.25 30.77; 1.52 5.22 30.73; 1.52 1.29 30.73; 0.01 3.25 29.47; 0.01 0.01 28.75; 0.01 3.25 27.49; 1.52 0.01 27.46; 1.52 1.97 27.48; 1.52 4.53 27.49; 0.01 0.01 26.18; 0.01 3.26 25.52; 0.01 0.01 24.21; 1.52 3.26 24.23; 1.52 5.22 24.21; 1.52 1.29 24.22; 0.01 3.26 22.94; 0.01 0.02 22.24; 0.01 3.26 20.97; 1.52 19.48 20.96; 1.52 1.98 20.97; 1.52 4.55 20.97; 0.01 19.47 19.65; 0.01 3.27 19.02; 0.01 0.03 17.69; 1.52 3.27 17.68; 1.52 5.27 17.63; 1.52 1.27 17.63; 3.03 3.28 16.51; 3.03 9.74 38.58; 0.01 6.49 37.15; 1.52 9.74 37.44; 1.52 11.75 37.35; 1.52 7.72 37.36; 3.03 9.74 36.02; 3.03 6.50 35.23; 0.01 9.74 34.06; 1.52 6.49 33.93; 1.52 8.45 34.01; 1.52 11.02 34.01; 0.01 6.49 32.67; 0.01 9.74 32.05; 0.01 6.50 30.71; 1.52 9.74 30.76; 1.52 11.70 30.73; 1.52 7.77 30.73; 0.01 9.74 29.47; 0.01 6.50 28.75; 0.01 9.74 27.49; 1.52 6.50 27.46; 1.52 8.46 27.48; 1.52 11.02 27.48; 0.01 6.50 26.18; 0.01 9.74 25.51; 0.01 6.50 24.21; 1.52 9.74 24.21; 1.52 11.71 24.21; 1.52 7.78 24.21; 0.01 9.74 22.93; 0.01 6.51 22.24; 0.01 9.75 20.95; 1.52 6.51 20.96; 1.52 8.47 20.95; 1.52 11.03 20.96; 0.01 6.51 19.66; 0.01 9.75 18.99; 0.01 6.51 17.70; 1.52 9.76 17.63; 1.52 11.76 17.61; 1.52 7.76 17.59; 0.01 9.77 16.47; 3.03 16.22 38.58; 0.01 12.98 37.15; 1.52 16.22 37.44; 1.52 18.24 37.36; 1.52 14.21 37.36; 3.03 16.22 36.02; 3.03 12.98 35.23; 0.01 16.22 34.06; 1.52 12.98 33.93; 1.52 14.94 34.01; 1.52 17.51 34.01; 0.01 12.98 32.67; 0.01 16.23 32.06; 0.01 12.98 30.71; 1.52 16.22 30.77; 1.52 18.19 30.73; 1.52 14.26 30.73; 0.01 16.22 29.47; 0.01 12.98 28.75; 0.01 16.23 27.49; 1.52 12.98 27.46; 1.52 14.94 27.48; 1.52 17.51 27.48; 0.01 12.98 26.18; 0.01 16.23 25.51; 0.01 12.99 24.21; 1.52 16.23 24.22; 1.52 18.19 24.21; 1.52 14.27 24.22; 0.01 16.23 22.93; 0.01 12.99 22.24; 3.03 16.24 20.95; 1.52 12.99 20.97; 1.52 14.95 20.96; 1.52 17.52 20.96; 0.01 12.99 19.67; 0.01 16.25 19.00; 0.01 13.00 17.72; 1.52 16.24 17.65; 1.52 18.24 17.60; 1.52 14.24 17.63; 0.01 16.23 16.49; 0.01 17.01 6.00; 1.52 15.62 8.05; 0.01 17.01 10.08; 1.52 15.61 12.14; 0.01 17.03 14.10; 0.01 14.23 6.00; 1.52 12.84 8.05; 0.01 14.23 10.09; 1.52 12.84 12.13; 0.01 14.21 14.18; 0.01 11.45 6.00; 1.52 10.06 8.05; 0.01 11.45 10.09; 1.52 10.06 12.14; 0.01 11.47 14.16; 0.01 8.67 6.00; 1.52 7.28 8.05; 0.01 8.67 10.09; 1.52 7.28 12.14; 0.01 8.64 14.12; 0.01 5.89 6.00; 1.52 4.50 8.05; 0.01 5.89 10.10; 1.52 4.51 12.13; 0.01 5.90 14.23; 0.01 3.11 6.00; 1.52 1.72 8.05; 0.01 3.11 10.08; 1.52 1.71 12.13; 0.01 3.10 14.08; 0.01 0.33 6.00; 1.52 18.40 8.05; 0.01 0.33 10.10; 1.52 18.41 12.14; 0.01 0.33 14.25"}, "run_times": ["structure search with the learned potential PET-MAD and D3 (161 atoms): 276 s on 16 vCPUs (AMD EPYC).", "r²SCAN+rVV10 relaxation of the stack in our DFT code (161 atoms): 835 s on 16 vCPUs (AMD EPYC).", "r²SCAN+rVV10 gating of the stack with frozen ions in our DFT code (161 atoms): 598 s on 32 vCPUs (AMD EPYC).", "r²SCAN+rVV10 gating of the stack with relaxed ions in our DFT code, 2 runs (161 atoms): 1,153 to 3,214 s each on 60 vCPUs (AMD EPYC, Intel Xeon).", "r²SCAN+rVV10 dielectric response of the bulk crystal in our DFT code (6 atoms): 23 s on 16 vCPUs (AMD EPYC)."]}